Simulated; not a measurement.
{"formula": "ScCm(BO3)2", "space_group": "R-3", "property": "relaxed structure and formation energy", "method": {"name": "r²SCAN", "program": "dft", "known_error": "On compounds of Pa to Cm in our tests, with or without rVV10, it missed over 50 measured formation enthalpies by 0.07 to 0.08 eV per atom and 147 volumes by 2.2% on average."}, "notes": ["DFT took every step of the relaxation. No distortion of lower symmetry was looked for, except any that an order of spins or orbitals brings, so the crystal may be unstable against one.", "The values with spin–orbit coupling rest on a further run, with no atom moved and the spins started along c. All the others leave it out. With Pa to Cm we haven't tested the coupling's effect on the formation energy against measurement, and it can differ much between functionals and between programs.", "The hull is built from a list of measured and predicted phases of these elements, in the same method. Most of those were relaxed by a learned potential and then loosely by DFT, which in a few left the potential's cell as it was.", "In our tests the cohesive energies of 22 transition metals missed by 0.4 eV per atom on average, and a compound carries its elements' errors in proportion.", "In our tests the cohesive energies of Th to Cm missed by up to 1 eV per atom.", "The density takes Cm's mass number as 247.", "Our list of phases has no other structure of this formula, so none was compared.", "Nearly all the compounds of Cm from which the hull is built are copies of like elements' compounds, so a missing competing phase is likelier than usual.", "Curium has no stable isotope, so this crystal is radioactive.", "The gap in r²SCAN is typically 20 to 30% too narrow, by our tests.", "With spin–orbit coupling a gap in r²SCAN is usually too narrow, so it needn't be nearer the real one than the gap without.", "r²SCAN can choose the wrong magnetic order, or give one to a crystal that really has none."], "caution": "Some of these results are doubtful; see the notes after them.", "structure": {"cell": {"a": 4.936, "c": 16.248}, "sites": [["Sc", "3a", 0, 0, 0], ["Cm", "3b", 0, 0, 0.5], ["B", "6c", 0, 0, 0.2571], ["O", "18f", 0.0327, 0.2938, 0.7446]], "relaxed_in": "r²SCAN", "before_relaxation": {"source": "a guess, made by putting other elements into another crystal's structure, with its cell estimated from like compounds, by learned potentials and a fit to DFT's volumes", "space_group": "R-3", "cell": {"a": 4.947, "c": 16.169}, "sites": [["Sc", "3a", 0, 0, 0], ["Cm", "3b", 0, 0, 0.5], ["B", "6c", 0, 0, 0.2566], ["O", "18f", 0.028, 0.2923, 0.7451]]}}, "values": {"formation_energy_eV_per_atom": -3.223, "energy_above_hull_meV_per_atom": 11, "cohesive_energy_eV_per_atom": 6.95, "band_gap_eV": 3.99, "gap_is_direct": false, "least_direct_gap_eV": 4.39, "density_g_per_cm3": 5.95, "volume_Å3_per_atom": 11.43, "magnetic_order": "ferromagnetic", "kind_of_order_is_decided_in_this_method": false, "net_moment_μB_per_formula_unit": 7.0, "formation_energy_with_spin_orbit_eV_per_atom": -3.213, "band_gap_with_spin_orbit_eV": 3.57, "dimensions_of_bonding": 3, "is_polar": false, "nearest_neighbours_Å": {"B–O": 1.38, "Sc–O": 2.11, "Cm–O": 2.39}, "neighbours": {"Sc": "6 O at 2.11 Å [ScO₆ octahedron]", "Cm": "6 O at 2.39 Å [CmO₆ octahedron]", "B": "3 O at 1.38 Å", "O": "1 B at 1.38 Å, 1 Sc at 2.11 Å (B–O–Sc 125°) and 1 Cm at 2.39 Å"}, "shortest_distances_of_other_pairs_Å": {"Sc–Cm": 3.93}, "lowest_mixture_of_other_formulas": [{"formula": "Sc3Cm(BO3)4", "space_group": "R32", "share_of_atoms": 0.667, "formation_energy_eV_per_atom": -3.256, "structure_is_by_analogy": true}, {"formula": "CmBO3", "space_group": "C2/c", "share_of_atoms": 0.333, "formation_energy_eV_per_atom": -3.188, "structure_is_by_analogy": true}], "energy_above_that_mixture_meV_per_atom": 11}, "notes_on_the_results": {"notes": ["Another state ties with parallel spins, which are shown by convention.", "The lowest orders that were compared lie within 1 meV per magnetic atom of each other, so in this method the crystal would order only below about 10 K, if at all, unless other pairs of spins couple more strongly.", "Through its 6 O, Sc shares corners with 6 Cm and 6 B. Through its 6 O, Cm shares corners with 6 Sc and 6 B. Through its 3 O, B shares corners with 3 Sc and 3 Cm.", "The formation energy is relative to hcp Sc (ferromagnetic in r²SCAN, unlike the real metal; the moments lower that metal by about 40 meV per Sc atom), antiferromagnetic distorted double hcp Cm, α-rhombohedral B and O₂ molecules.", "The relaxed crystal is itself among the listed phases, one built by analogy with a form of TmScB₂O₆.", "The magnetic order is undecided, since the lowest states are too close to rank with confidence.", "The gap depends on the order: in r²SCAN and on the same k-points, another state, with opposed spins and no net moment, has a gap that is 0.12 eV wider.", "The band gap runs from the top of the valence bands at the zone-boundary point k = (0, 0.5, 1) in the majority spin to the bottom of the conduction bands at Γ in the other. The least direct gap within one spin lies at the zone-boundary point k = (0, 0.5, 1). Here k is in the reciprocal axes of the conventional cell."]}, "run_times": {"relaxation_and_ground_state": ["r²SCAN single point, 5 runs (spin-polarised): from 19 s (10 atoms, 108 k-points, light settings) to 26 s (20 atoms, 49 k-points, light settings) on 4 vCPUs (Intel Xeon), summing to 1.8 min.", "r²SCAN single point, 5 runs (spin-polarised): from 13 s (20 atoms, 54 k-points, light settings) to 18 s (10 atoms, 8×8×8 k-mesh) on 16 vCPUs (Intel Xeon), summing to 79 s.", "r²SCAN relaxation (10 atoms, 98 k-points, spin-polarised, 7 steps): 19 s on 16 vCPUs (Intel Xeon).", "r²SCAN single point with band energies, 2 runs (10 atoms, 8×8×8 k-mesh, spin-polarised): 18 s (bands at 32 k-points) and 24 s (bands at 138 k-points) on 16 vCPUs (Intel Xeon).", "r²SCAN single point with band energies (10 atoms, 4×4×4 k-mesh, bands at 12 k-points, spin-polarised): 13 s on 4 vCPUs (Intel Xeon).", "r²SCAN+SOC single point with band energies (10 atoms, 4×4×4 k-mesh, bands at 12 k-points): 64 s on 4 vCPUs (Intel Xeon).", "r²SCAN+SOC single point with band energies (10 atoms, 4×4×4 k-mesh, with a search for the band edges over many further k-points): 54 s on 16 vCPUs (Intel Xeon).", "Together these used 64 vCPU-minutes."]}}